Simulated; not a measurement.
{"formula": "Y2Ge5", "space_group": "Pmmn", "property": "electric field gradients and quadrupole couplings", "method": {"name": "r²SCAN", "program": "dft", "known_error": "In our tests on 74 crystals, 83 quadrupole couplings of various elements lay typically 10% from the measured ones, and within 25% four times in five, though small ones can be far off."}, "notes": ["The gradients are for atoms at rest. Vzz is the tensor's principal value of largest size. A coupling is the size of eQVzz/h, for the isotope's tabulated quadrupole moment Q (Stone, IAEA, INDC(NDS)-0833, 2021). A site's number counts its element's sites in the structure's order."], "caution": "Some of these results are doubtful; see the notes after them.", "values": {"sites": {"Y1": {"Vzz_1e21_V_per_m2": -1.9, "asymmetry": 0.38}, "Y2": {"Vzz_1e21_V_per_m2": -2.58, "asymmetry": 0.07}, "Ge1": {"Vzz_1e21_V_per_m2": -10.0, "asymmetry": 0.62, "Vzz_axis": "along c (towards a neighbouring Ge)", "isotope": "73Ge", "quadrupole_coupling_size_MHz": 47.5, "highest_NQR_line_MHz": 7.66}, "Ge2": {"Vzz_1e21_V_per_m2": -10.5, "asymmetry": 0.55, "Vzz_axis": "along c (towards a neighbouring Ge)", "isotope": "73Ge", "quadrupole_coupling_size_MHz": 49.9, "highest_NQR_line_MHz": 8.1}, "Ge3": {"Vzz_1e21_V_per_m2": -9.47, "asymmetry": 0.48, "Vzz_axis": "along b", "isotope": "73Ge", "quadrupole_coupling_size_MHz": 44.9, "highest_NQR_line_MHz": 7.34}, "Ge4": {"Vzz_1e21_V_per_m2": -16.7, "asymmetry": 0.06, "Vzz_axis": "along c", "isotope": "73Ge", "quadrupole_coupling_size_MHz": 79.2, "highest_NQR_line_MHz": 13.2}, "Ge5": {"Vzz_1e21_V_per_m2": -7.86, "asymmetry": 0.48, "Vzz_axis": "along b", "isotope": "73Ge", "quadrupole_coupling_size_MHz": 37.3, "highest_NQR_line_MHz": 6.09}}}, "structure": {"origin_choice": 2, "cell": {"a": 3.897, "b": 4.011, "c": 18.832}, "sites": [["Y", "2a", 0.25, 0.25, 0.1255], ["Y", "2b", 0.25, 0.75, 0.6865], ["Ge", "2a", 0.25, 0.25, 0.4356], ["Ge", "2a", 0.25, 0.25, 0.5667], ["Ge", "2a", 0.25, 0.25, 0.8232], ["Ge", "2b", 0.25, 0.75, 0.0038], ["Ge", "2b", 0.25, 0.75, 0.2611]], "relaxed_in": "r²SCAN", "starting_structure": "a calculated one, made by putting other elements into a structure from the Materials Project or the Crystallography Open Database and relaxing it with the learned potential PET-OMat"}, "ground_state": {"method": "r²SCAN", "program": "dft", "energy_above_hull_meV_per_atom": 38, "magnetic_order": "none"}, "notes_on_the_results": {"notes": ["By Löwdin's projections, Ge1's p orbital along the axis of Vzz holds 0.96 electrons, and the two across it 0.83 each on average; Ge2's p orbital along the axis of Vzz holds 0.97 electrons, and the two across it 0.83 each on average; Ge4's p orbital along the axis of Vzz holds 1.14 electrons, and the two across it 0.79 each on average. These counts move charge from anions to cations, so they compare only between sites with like neighbours, and to about 0.03 electron. In our tests such counts followed large changes of a gradient, but not always those of about 10%.", "At Y1 and Y2, a coarser mesh of k-points may change the gradient by up to a quarter, or by 0.04 × 10²¹ V/m² where it is small."]}, "run_times": {"this_property": ["r²SCAN single point with electric field gradients, 2 runs (14 atoms): 11 s (324 k-points) and 16 s (672 k-points) on 16 vCPUs (AMD EPYC).", "r²SCAN single point (14 atoms, 324 k-points): 19 s on 16 vCPUs (AMD EPYC).", "Together these used 12 vCPU-minutes."]}}